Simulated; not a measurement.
{"formula": "SrY12Co6", "space_group": "Im-3", "property": "magnetocrystalline anisotropy and orbital moments", "method": {"name": "r²SCAN with spin–orbit coupling, by second variation with a local stand-in for r²SCAN's exchange–correlation kernel in the spins' response", "program": "dft", "known_error": "We haven't tested its orbital moments against measurements."}, "notes": ["Orbital moments are means over a site's atoms, within atomic spheres, in second variation, and positive where parallel to the atom's spin.", "The finest k-mesh has 125 points, with 263 empty bands and a smearing of 0.1 eV.", "The remaining notes are on the crystal's structure and ground state.", "r²SCAN puts the magnetic metals Cr, Fe and Co too low in energy beside many of their compounds, so one that has been made can seem unstable, most of all where that element is among its competing phases.", "r²SCAN can give a metal moments that are too large, or that the real one lacks, and can choose the wrong order."], "values": {"anisotropy_constant_MJ_per_m3": null, "orbital_moments_μB": {"spins along a": {"Y": -0.004, "Co": 0.041}}}, "structure": {"cell": {"a": 9.965}, "sites": [["Y", "24g", 0, 0.1943, 0.3154], ["Sr", "2a", 0, 0, 0], ["Co", "12e", 0.1094, 0, 0.5]], "relaxed_in": "r²SCAN", "starting_structure": "a guess, made by putting other elements into a known structure and scaling its cell"}, "ground_state": {"method": "r²SCAN", "program": "dft", "energy_above_hull_meV_per_atom": 85, "magnetic_order": "ferromagnetic"}, "notes_on_the_results": {"notes": ["Spin–orbit coupling is added to the collinear state by second variation. In r²SCAN the spin moments within atomic spheres are Y −0.11, Sr 0.14, Co 0.93 μB.", "The crystal and its order are cubic, so to second order in the coupling no direction is favoured. The fourth-order constant that is left isn't calculated. In a metal it is usually some hundredths of a MJ/m³, but can be much more where an atom has a large orbital moment."]}, "run_times": {"this_property": ["r²SCAN single point with force-theorem magnetic anisotropy (19 atoms, 5×5×5 k-mesh, spin-polarised): 1.7 min on 16 vCPUs (Intel Xeon)."]}}